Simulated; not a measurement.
{"fragment": "cyclo[C(CHCH)CH(O)CHCHCHCH]", "formula": "C8H7O", "face": "Ru(10-11)", "about": "Part of a network of reactions for the thermal atomic layer deposition of Ru on itself. The slab was cut from the crystal at rev-vdW-DF2's lattice (a = 2.711, c = 4.276 Å), and is 6.5 Å thick, with its lowest 50% of atoms held. In rev-vdW-DF2 its surface energy is 10% above that of the lowest face that was tried, (0001). In rev-vdW-DF2's tests of this slab with Cl, CO and an adatom, a finer k-mesh than the energies' moved an energy of adsorption by up to 0.02 eV (1.0%), a wider cell (where the site was the same) by 0.008 eV (0.4%), and more held layers by 0.09 eV (4.8%), where the percentages are of those energies' mean size.", "method": "Plane-wave PAW DFT. rev-vdW-DF2 made the structures and vibrations, from starts that learned potentials proposed, and r²SCAN+rVV10, optB88-vdW and RPBE are single points on those structures. optB88-vdW is close kin to rev-vdW-DF2, so their agreement shows little, and RPBE has no dispersion, so it binds large fragments too weakly. A star marks what is adsorbed. Each fragment is alone in its cell on a clean face, where a film that grows is crowded and rough. Energies are electronic, with no zero-point energy unless they say so. The slab is Ru56, with its lowest 28 atoms held, in a cell of 0.93 nm² by 22.5 Å, with a dipole correction. Its k-mesh is 2×2 shifted for structures and 3×3 for energies, which are extrapolated from a Gaussian smearing of 0.2 eV. Each energy had a search for lower electronic states. rev-vdW-DF2's also tested for a magnet, and the other methods have spin only where it found one. Free molecules and solids were relaxed in rev-vdW-DF2 too, in cells and meshes of their own, and each method has one cutoff for them and the slab. Atoms count as bonded within 1.22 times the sum of their covalent radii plus 0.1 Å, and hollows of different stacking aren't told apart. Wavenumbers are with the slab held still, so by the reduced mass the stretch of a bond to one of its atoms is too low, by up to about half where that atom is much the lighter.", "search": "The learned potential PET-MAD relaxed 112 starts, which were made by docking it at random sites. It then tried 96 changes to the lowest. Another learned potential relaxed 144 more starts. DFT relaxed 5 of the proposed structures.", "known_errors": ["Against 9 binding energies of H, O and small molecules on Ru, Rh and Ir, derived from measurements, the mean absolute error was 0.33 eV (29% of the mean size) in rev-vdW-DF2, 0.49 (43%) in r²SCAN+rVV10, 0.33 (29%) in optB88-vdW and 0.29 (25%) in RPBE. In rev-vdW-DF2, all of them were too strong. RPBE's error is mostly that of NH₃ and two alkanes, which it binds too weakly or not at all. In rev-vdW-DF2, 7 differences between them of over 0.2 eV (0.61 on average) were 25% off, and 100% had the right sign. So rev-vdW-DF2 missed our pass mark (0.2 eV and 25%, with differences under 50% off and 85% right in sign). Trends between faces are barely tested. No measured case had a halogen, a precursor or a large ligand, or was on Mo or a compound.", "A random 75 early fragments were searched again, about three times as hard and from another seed. In rev-vdW-DF2 that found a state over 0.1 eV lower (3% of a mean formation energy) in 6 of them, by at most 0.8 eV. The larger ones among them had had about 50 to 65 starts on PET-MAD, where later ones have 112."], "first_starts_that_became_something_else_on_PET-MAD": {"cyclo[C(CHCH)C(O)CHCHCHCH]* + H*": 15, "cyclo[C(CHC)CH(OH)CHCHCHCH]*": 3, "cyclo[C(CHCH)CH(O)CCHCHCH]* + H*": 3, "cyclo[C(CHCH)CCHCHCHCH(O)]* + H*": 3, "others": 28}, "formation_energy_eV": {"reaction": "8 CH4(g) + H2O(g) → cyclo[C(CHCH)CH(O)CHCHCHCH]* + 13.5 H2(g)", "rev-vdW-DF2": 5.94, "r²SCAN+rVV10": 6.69, "optB88-vdW": 6.15, "RPBE": 9.69, "range": "3.75 eV, 53% of their mean size (0.75 eV without RPBE)", "signs": "agree"}, "in_rev-vdW-DF2": {"bonded": "C to 2 Ru (×2); C to 1 Ru (×5); O to 2 Ru", "bonds_to_the_slab_Å": {"C1–Ru(s)": [2.04, 2.07], "C3–Ru(s)": [2.27, 2.46], "C5–Ru(s)": [2.1], "C6–Ru(s)": [2.38], "C8–Ru(s)": [2.16], "C10–Ru(s)": [2.5], "C12–Ru(s)": [2.15], "O16–Ru(s)": [2.09, 2.1]}, "own_bonds_Å": {"C1–C3": 1.47, "C3–C5": 1.46, "C5–C6": 1.47, "C6–C8": 1.43, "C8–C10": 1.43, "C10–C12": 1.45, "C5–C14": 1.53, "C12–C14": 1.52, "C14–O16": 1.45}, "bader_charge_e": -1.32, "bader_charges_e": {"C1": -0.32, "C3": -0.17, "C5": -0.11, "C6": -0.14, "C8": -0.11, "C10": -0.13, "C12": -0.12, "C14": 0.47, "O16": -0.95}, "work_function_eV": {"clean": 5.2, "with_it": 4.15}, "d_band_centre_of_the_bonded_atoms_when_clean_eV": -1.38, "largest_move_of_a_slab_atom_Å": 0.17, "wavenumbers_cm-1": "95 151 207 264 302 326 336 355 422 445 463 484 512 517 550 554 606 645 696 742 768 803 830 841 895 914 951 981 1013 1054 1079 1096 1112 1206 1231 1233 1267 1298 1326 1377 1394 2689 2815 2891 2903 2912 3006 3086", "poses_and_their_eV_above_it_on_the_structures_mesh": [["C to 2 Ru (×2); C to 1 Ru (×5); O to 2 Ru", 0.0], ["C to 3 Ru; C to 1 Ru (×5); C to 2 Ru; O to 1 Ru", 0.01], ["C to 2 Ru (×2); C to 1 Ru (×5); O to 2 Ru", 0.09], ["C to 2 Ru (×2); C to 1 Ru (×5); O to 1 Ru", 0.21]], "structure_Å": "C1 0.00 0.00 1.48; H2 -0.59 -0.09 2.41; C3 1.44 0.24 1.57; H4 2.10 -0.61 1.90; C5 2.03 1.56 1.81; C6 3.49 1.62 1.98; H7 4.01 0.70 2.30; C8 4.15 2.87 2.22; H9 5.15 2.90 2.67; C10 3.41 4.07 2.00; H11 3.89 5.03 2.28; C12 1.96 4.06 1.87; H13 1.47 4.96 2.26; C14 1.22 2.78 2.23; H15 1.02 2.73 3.32; O16 -0.11 2.84 1.63; Ru(s) -0.66 1.45 0.16; Ru(s) -0.62 -1.35 0.07; Ru(s) 2.00 1.41 -0.29; Ru(s) 2.06 -1.31 -0.24; Ru(s) 4.34 2.77 0.08; Ru(s) 2.01 4.17 -0.27; Ru(s) -0.62 4.18 0.09"}, "run_times": ["a search for a fragment's poses with the learned potential PET-MAD (72 atoms): 736 s on 16 vCPUs (Intel Xeon).", "relaxations with a learned potential, and not DFT (72 atoms): 20 s on one shared H100.", "rev-vdW-DF2 relaxation of a slab, 6 runs (56 to 72 atoms): 27 to 568 s each on 16 vCPUs (AMD EPYC, Intel Xeon).", "rev-vdW-DF2 single point on a slab, with a search for lower electronic states, 4 runs (56 to 72 atoms): 19 to 902 s each on 16 vCPUs (AMD EPYC, Intel Xeon).", "r²SCAN+rVV10 single point on a slab, with a search for lower electronic states, 2 runs (56 to 72 atoms): 98 to 134 s each on 16 vCPUs (AMD EPYC).", "optB88-vdW single point on a slab, with a search for lower electronic states, 2 runs (56 to 72 atoms): 45 to 136 s each on 16 vCPUs (AMD EPYC, Intel Xeon).", "RPBE single point on a slab, with a search for lower electronic states, 2 runs (56 to 72 atoms): 65 to 70 s each on 16 vCPUs (Intel Xeon).", "rev-vdW-DF2 force constants of an adsorbate by finite differences in the DFT code, 3 runs (72 atoms): 406 to 1,450 s each on 16 vCPUs (AMD EPYC, Intel Xeon)."]}